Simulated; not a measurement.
{"formula": "RuO3", "space_group": "P6_322", "property": "Mössbauer parameters", "of": {"nucleus": "99Ru"}, "method": {"name": "r²SCAN", "program": "dft", "known_error": "In our tests its isomer shifts missed 11 measured ones by 0.06 mm/s on average, of a range of 1.9."}, "notes": ["The parameters are for atoms at rest. Velocities are for the γ ray of 89.4 keV. The coupling is eQVzz, for the excited level's tabulated quadrupole moment Q of +231 mb (Stone, IAEA, INDC(NDS)-0833, 2021).", "The isomer shift is against Ru metal, from the density at the nucleus by a straight line that is fitted to the measured shifts of 11 sites. Four of those are complex ions, which we calculated in salts of our own choice. We haven't compared this nucleus's calculated couplings with measured ones."], "structure": {"cell": {"a": 4.721, "c": 4.34}, "sites": [["Ru", "2c", "1/3", "2/3", 0.25], ["O", "6g", 0.35, 0, 0]], "relaxed_in": "r²SCAN", "starting_structure": "a calculated one from the Alexandria database"}, "values": {"sites": {"Ru": {"isomer_shift_mm_per_s": 0.27, "quadrupole_coupling_mm_per_s": 0.04, "Vzz_1e21_V_per_m2": 0.58, "asymmetry": 0, "Vzz_axis": "along c"}}}, "ground_state": {"method": "r²SCAN", "program": "dft", "energy_above_hull_meV_per_atom": 79, "magnetic_order": "none"}, "notes_on_the_results": {"notes": ["By Löwdin's projections, Ru's d orbitals hold 5.99 electrons, and dxy + dx²−y² − (dxz + dyz)/2 − dz² is +0.06, with z along the axis of Vzz. These counts move charge from anions to cations, so they compare only between sites with like neighbours, and to about 0.03 electron. A positive imbalance makes Vzz more positive, but uneven p orbitals, which aren't counted, often outweigh it."]}, "run_times": {"this_property": ["r²SCAN single point with electric field gradients (8 atoms, 5,491 k-points): 12 s on 16 vCPUs (AMD EPYC).", "r²SCAN single point with electric field gradients (8 atoms, 2,940 k-points): 19 s on 4 vCPUs (AMD EPYC).", "r²SCAN single point (8 atoms, 1,452 k-points): 15 s on 4 vCPUs (AMD EPYC).", "Together these used 5.5 vCPU-minutes."]}}